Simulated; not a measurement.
{"fragment": "RhF4", "formula": "RhF4", "face": "Rh(111)", "about": "Part of a network of reactions for the thermal atomic layer deposition of Rh on itself. The slab was cut from the crystal at rev-vdW-DF2's lattice (a = 3.811 Å), and is 6.6 Å thick, with its lowest 50% of atoms held. In rev-vdW-DF2's tests of this slab with Cl, CO and an adatom, a finer k-mesh than the energies' moved an energy of adsorption by up to 0.01 eV (0.6%), a wider cell (where the site was the same) by 0.04 eV (2.1%), and more held layers by 0.06 eV (3.0%), where the percentages are of those energies' mean size. The clean slab has no moment in rev-vdW-DF2, but r²SCAN+rVV10 has a magnetic state that is 3 meV an atom lower, which isn't used.", "method": "Plane-wave PAW DFT. rev-vdW-DF2 made the structures and vibrations, from starts that learned potentials proposed, and r²SCAN+rVV10, optB88-vdW and RPBE are single points on those structures. optB88-vdW is close kin to rev-vdW-DF2, so their agreement shows little, and RPBE has no dispersion, so it binds large fragments too weakly. A star marks what is adsorbed. Each fragment is alone in its cell on a clean face, where a film that grows is crowded and rough. Energies are electronic, with no zero-point energy unless they say so. The slab is Rh64, with its lowest 32 atoms held, in a cell of 1.01 nm² by 22.5 Å, with a dipole correction. Its k-mesh is 2×2 shifted for structures and 3×3 shifted for energies, which are extrapolated from a Gaussian smearing of 0.2 eV. Each energy had a search for lower electronic states. rev-vdW-DF2's also tested for a magnet, and the other methods have spin only where it found one. Free molecules and solids were relaxed in rev-vdW-DF2 too, in cells and meshes of their own, and each method has one cutoff for them and the slab. Atoms count as bonded within 1.22 times the sum of their covalent radii plus 0.1 Å, and hollows of different stacking aren't told apart. Wavenumbers are with the slab held still, so by the reduced mass the stretch of a bond to one of its atoms is too low, by up to about half where that atom is much the lighter.", "search": "The learned potential PET-MAD relaxed 112 starts, which were made by docking it at random sites. It then tried 96 changes to the lowest. Another learned potential relaxed 144 more starts. DFT relaxed 5 of the proposed structures.", "known_errors": ["Against 9 binding energies of H, O and small molecules on Ru, Rh and Ir, derived from measurements, the mean absolute error was 0.33 eV (29% of the mean size) in rev-vdW-DF2, 0.49 (43%) in r²SCAN+rVV10, 0.33 (29%) in optB88-vdW and 0.29 (25%) in RPBE. In rev-vdW-DF2, all of them were too strong. RPBE's error is mostly that of NH₃ and two alkanes, which it binds too weakly or not at all. In rev-vdW-DF2, 7 differences between them of over 0.2 eV (0.61 on average) were 25% off, and 100% had the right sign. So rev-vdW-DF2 missed our pass mark (0.2 eV and 25%, with differences under 50% off and 85% right in sign). Trends between faces are barely tested. No measured case had a halogen, a precursor or a large ligand, or was on Mo or a compound.", "In all 26 whole reactions that were checked against tabulated enthalpies (of metal halides, carbonyls and RuO₄), all four methods put the way from the gaseous precursor to the film too far uphill, by a mean 1.6 to 1.9 eV a molecule (47% to 57% of the mean size). Their spread doesn't show this error, and how it's shared among the steps is unknown.", "A random 75 early fragments were searched again, about three times as hard and from another seed. In rev-vdW-DF2 that found a state over 0.1 eV lower (3% of a mean formation energy) in 6 of them, by at most 0.8 eV. The larger ones among them had had about 50 to 65 starts on PET-MAD, where later ones have 112."], "first_starts_that_became_something_else_on_PET-MAD": {"RhF3* + F*": 1}, "adsorption_energy_eV": {"reaction": "RhF4(g) → RhF4*", "unpaired_electrons_in_the_gas": 3, "rev-vdW-DF2": -3.95, "r²SCAN+rVV10": -4.57, "optB88-vdW": -4.11, "RPBE": -2.48, "range": "2.09 eV, 55% of their mean size (0.62 eV without RPBE)", "signs": "agree"}, "formation_energy_eV": {"reaction": "Rh(solid) + 4 HF(g) → RhF4* + 2 H2(g)", "rev-vdW-DF2": 1.09, "r²SCAN+rVV10": 0.3, "optB88-vdW": 0.63, "RPBE": 2.18, "range": "1.88 eV, 179% of their mean size (0.79 eV without RPBE)", "signs": "agree"}, "desorption": {"about": "Whole, by detailed balance with an ideal gas, assuming that every collision sticks with no barrier, on 15 sites a nm². It may react sooner. The adsorbate's atoms vibrate harmonically on a rigid slab, with imaginary modes and those under 50 cm⁻¹ raised to that, which understates the entropy of what is loosely bound.", "°C": [200, 300, 400], "rev-vdW-DF2_zero_point_change_on_adsorbing_eV": 0.0, "free_energy_of_adsorption_at_10_Pa_eV": {"rev-vdW-DF2": [-2.59, -2.32, -2.05], "r²SCAN+rVV10": [-3.21, -2.94, -2.67], "optB88-vdW": [-2.75, -2.48, -2.21], "RPBE": [-1.12, -0.84, -0.58]}, "log10_rate_constant_per_s": {"rev-vdW-DF2": [-23.8, -16.6, -11.6], "r²SCAN+rVV10": [-30.4, -22.1, -16.3], "optB88-vdW": [-25.5, -18.0, -12.8], "RPBE": [-8.1, -3.7, -0.6], "range": [22.3, 18.4, 15.7], "range_without_RPBE": [6.6, 5.5, 4.7]}}, "in_rev-vdW-DF2": {"bonded": "Rh to 1 Rh; F to 1 Rh (×4)", "bonds_to_the_slab_Å": {"Rh1–Rh(s)": [2.36], "F2–Rh(s)": [2.22], "F3–Rh(s)": [2.22], "F4–Rh(s)": [2.22], "F5–Rh(s)": [2.22]}, "own_bonds_Å": {"Rh1–F2": 2.01, "Rh1–F3": 2.01, "Rh1–F4": 2.01, "Rh1–F5": 2.01}, "bader_charge_e": -1.29, "bader_charges_e": {"Rh1": 1.12, "F2": -0.6, "F3": -0.6, "F4": -0.6, "F5": -0.6}, "work_function_eV": {"clean": 5.43, "with_it": 5.89}, "d_band_centre_of_the_bonded_atoms_when_clean_eV": -1.77, "largest_move_of_a_slab_atom_Å": 0.14, "wavenumbers_cm-1": "62 66 67 165 179 209 217 220 234 255 284 411 413 432 434", "poses_and_their_eV_above_it_on_the_structures_mesh": [["Rh to 1 Rh; F to 1 Rh (×4)", 0.0], ["Rh to 2 Rh; F to 1 Rh (×4)", 0.14]], "structure_Å": "Rh1 0.00 0.00 2.22; F2 1.34 1.50 2.13; F3 -1.35 1.49 2.13; F4 1.36 -1.48 2.11; F5 -1.35 -1.49 2.12; Rh(s) 0.01 -0.01 -0.14; Rh(s) 1.38 2.31 0.07; Rh(s) -1.36 2.31 0.07; Rh(s) 1.38 -2.34 0.07; Rh(s) -1.36 -2.34 0.07"}, "run_times": ["a search for a fragment's poses with the learned potential PET-MAD (69 atoms): 530 s on 16 vCPUs (Intel Xeon).", "relaxations with a learned potential, and not DFT (69 atoms): 15 s on one shared H100.", "rev-vdW-DF2 relaxation of a slab, 6 runs (64 to 69 atoms): 27 to 185 s each on 16 vCPUs (AMD EPYC).", "rev-vdW-DF2 single point on a slab, with a search for lower electronic states, 3 runs (64 to 69 atoms): 21 to 298 s each on 16 vCPUs (AMD EPYC).", "r²SCAN+rVV10 single point on a slab, with a search for lower electronic states, 2 runs (64 to 69 atoms): 103 to 196 s each on 16 vCPUs (AMD EPYC).", "optB88-vdW single point on a slab, with a search for lower electronic states, 2 runs (64 to 69 atoms): 43 to 56 s each on 16 vCPUs (AMD EPYC).", "RPBE single point on a slab, with a search for lower electronic states, 2 runs (64 to 69 atoms): 26 to 39 s each on 16 vCPUs (AMD EPYC).", "rev-vdW-DF2 force constants of an adsorbate by finite differences in the DFT code (69 atoms): 506 s on 16 vCPUs (AMD EPYC)."]}